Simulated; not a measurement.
{"formula": "InGa7Sb8", "space_group": "F-43m", "property": "dielectric response", "method": {"name": "r²SCAN perturbation theory for the field, and r²SCAN+rVV10 finite displacements for the vibrations, at 0 K", "program": "dft", "known_error": "In our tests against measurements, in r²SCAN, electronic permittivities were typically 5% off (81 crystals)."}, "notes": ["The remaining notes are on the crystal's structure and ground state.", "With spin–orbit coupling a gap in r²SCAN+rVV10 is usually too narrow, so it needn't be nearer the real one than the gap without."], "caution": "Some of these results are doubtful; see the notes after them.", "values": {"static_permittivity": null, "electronic_permittivity": null, "ionic_permittivity": null, "refractive_index": null, "principal_refractive_indices": null, "birefringence": null, "reflectance_below_the_gap": null, "electronic_polarisability_Å3_per_formula_unit": null, "static_permittivity_tensor": null, "electronic_permittivity_tensor": null, "born_charges_e": null, "infrared_active_frequencies_cm-1": null, "permittivity_that_each_adds": null, "other_optical_frequencies_cm-1": null, "highest_polar_longitudinal_frequency_cm-1": null}, "structure": {"cell": {"a": 12.317}, "sites": [["In", "4a", 0, 0, 0], ["Ga", "4b", 0.5, 0.5, 0.5], ["Ga", "24g", 0.0002, 0.25, 0.25], ["Sb", "16e", 0.375, 0.375, 0.375], ["Sb", "16e", 0.8707, 0.8707, 0.8707]], "relaxed_in": "r²SCAN+rVV10", "starting_structure": "an ordered model of a disordered alloy, made by putting other elements into a structure from the Materials Project or the Crystallography Open Database and relaxing it with the learned potential PET-OMat"}, "ground_state": {"method": "r²SCAN+rVV10", "program": "dft", "energy_above_hull_meV_per_atom": 10, "magnetic_order": "none"}, "notes_on_the_results": {"notes": ["The numbers that follow are only as calculated, and are too unsure to count as results. In r²SCAN+rVV10 the least direct gap is only 0.26 eV, which is too small for us to rely on the response to a field.", "Electronic permittivity ε∞, with the ions held: 15.87. Well below the gap and above the vibrations, the mean gives a refractive index of 3.984. The least direct gap is only 0.26 eV in r²SCAN, whose gaps are usually too narrow, so the electronic permittivity and the figures that follow from it may be too large. In our tests r²SCAN's ε∞ was 7% above measurement in GaAs, but 29% in Cu₂O, whose band edge has d states.", "Born charges in e, as means over directions: In +1.91, Ga1 +1.74, Ga2 +1.78, Sb1 −1.73, Sb2 −1.86 (principal values −2.00, −2.00 and −1.56).", "Static permittivity, with the ions free and the cell held: 17.1. Of the 1.26 that the ions add to the mean permittivity, 1.15 comes from the vibration at 221 cm⁻¹ (kinetic energy 64% Ga and 36% Sb). The polar vibrations' mean frequency, weighted by what each adds and taken over inverse squares, is 219 cm⁻¹. That leaves out those under 188 cm⁻¹, which together add only 0.04.", "Optical vibrations at Γ, without the longitudinal shift, run from 39 to 221 cm⁻¹, and number 45. The lowest optical vibration's kinetic energy is 53% Sb, 31% In and 16% Ga, and the highest one's 64% Ga and 36% Sb. With the field that a long polar wave brings, the highest frequency in any direction is 229 cm⁻¹.", "Spin–orbit coupling closes the gap in r²SCAN+rVV10, so these values, which leave it out, may be far off.", "The remaining notes are on the crystal's structure and ground state.", "In r²SCAN+rVV10, a gap as narrow as this crystal's is often half the real one, or less."]}, "run_times": {"this_property": ["r²SCAN+rVV10 finite-difference Γ-point phonons with their ground state (16 atoms, 5×5×5 k-mesh): 2.7 min on 16 vCPUs (AMD EPYC).", "r²SCAN DFPT permittivity and Born charges with their ground state (16 atoms, 5×5×5 k-mesh, 7×7×7 k-mesh for the density and further k-points of its own for the field's response): 2.4 min on 16 vCPUs (AMD EPYC).", "Together these used 82 vCPU-minutes."]}}